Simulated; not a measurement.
{"formula": "Na2SrCeCl8", "space_group": "P2/m", "property": "spin–orbit splittings at the band edges", "method": {"name": "r²SCAN with spin–orbit coupling", "program": "dft", "known_error": "In our tests on 11 semiconductors with no atom heavier than tellurium, r²SCAN's split-off energies were typically 5% under the measured ones (in Carrier and Wei, arXiv:cond-mat/0403409), while its gaps are usually too narrow, and its spin splittings have had only one test against measurement (Sakano et al., arXiv:1205.3005)."}, "notes": ["The bands, and so the gap, were made self-consistent with spin–orbit coupling, with no atom moved.", "The crystal has an inversion, which with time reversal keeps every level twofold, so no band's spins are split.", "Coordinates of k are in the reciprocal axes of the conventional cell."], "caution": "The crystal's structure or ground state is in some doubt; see the notes after the results.", "structure": {"cell": {"a": 6.252, "b": 8.554, "c": 6.438, "beta": 91.27}, "sites": [["Na", "2i", 0, 0.2383, 0], ["Sr", "1g", 0.5, 0, 0.5], ["Ce", "1h", 0.5, 0.5, 0.5], ["Cl", "2m", 0.233, 0, 0.1526], ["Cl", "2n", 0.247, 0.5, 0.1708], ["Cl", "4o", 0.2637, 0.2744, 0.6553]], "relaxed_in": "r²SCAN+rVV10", "starting_structure": "a calculated one from the Alexandria database"}, "values": {"r²SCAN_gap_without_the_coupling_eV": 0.76, "r²SCAN_gap_with_the_coupling_eV": 0.67, "valence_top_at": "zone-boundary point k = (0, 0.5, 0)", "conduction_bottom_at": "zone-boundary point k = (0, 0.5, 0)", "valence_spin_splitting_meV": 0, "valence_spin_splitting_coefficient_α_eV_Å": 0, "conduction_spin_splitting_meV": 0, "conduction_spin_splitting_coefficient_α_eV_Å": 0}, "ground_state": {"method": "r²SCAN+rVV10", "program": "dft", "energy_above_hull_meV_per_atom": 61, "magnetic_order": "none"}, "notes_on_the_results": {"notes": ["Without the coupling, the conduction edge at the zone-boundary point k = (0.5, 0, −0.5) has three levels within 189 meV. With it, the second pair of levels there lies 187 meV higher than the first, and the third 268 meV higher. The closest fit to one threefold level has a split-off energy of 153 meV. That doesn't count as a value, since they may be unrelated f levels of Ce.", "Without the coupling, the valence edge isn't a threefold level that lies clear of the other bands, so it gets no split-off energy.", "The remaining notes are on the crystal's structure and ground state.", "At its size, the gap in r²SCAN+rVV10 is typically 20 to 40% too narrow, by our tests, and can be under half the real one."]}, "run_times": {"this_property": ["r²SCAN single point, 2 runs (12 atoms): 16 s (36 k-points) and 31 s (108 k-points) on 4 vCPUs (Intel Xeon).", "r²SCAN single point with band energies, 2 runs (12 atoms, 72 k-points): 11 s (bands at 34 k-points) and 14 s (bands at 145 k-points) on 16 vCPUs (Intel Xeon).", "r²SCAN+SOC single point with band energies (12 atoms, 54 k-points, with a search for the band edges over many further k-points): 22 s on 16 vCPUs (Intel Xeon).", "Together these used 16 vCPU-minutes."]}}